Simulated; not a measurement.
{"material": "amorphous Hf₁O₁.₇₁N₀.₁₉ on 4H-SiC", "family": "amorphous insulators on GaN and silicon carbide", "design": {"channel": "4H-SiC", "host": "Hf", "guest": null, "share": 0.2, "nitrogen": 0.1}, "what": "band alignment of amorphous Hf₁O₁.₇₁N₀.₁₉ on 4H-SiC(0001)", "method": "The line-up is the mean of 10 stacks in r²SCAN, and the insulator's edges are the median of 6 vibrating cells in dielectric-dependent PBE0. All were quenched with the learned potential PET-MAD. The channel's edges are HSE06's, with spin–orbit coupling. The code is our DFT code, but for the channel's lattice and spin–orbit shift and the permittivity, which are VASP's. The interfaces are abrupt, with no interlayer. A stack has a gap if r²SCAN gives it over 0.3 eV at its one k-point. The others are averaged in, and the barriers are unsound if they are the majority. The optical permittivity is from r²SCAN in VASP.", "check_against_measurements": {"summary": "Barriers for holes were compared with 18 photoemission values from three groups, mostly of simple oxides on GaN. A change of insulator within one group's values was 0.63 eV off, against 1.03 eV for predicting no change, but among the metal oxides alone it was hardly better than predicting no change. Barriers for electrons failed the same check (1.6 eV off, no better than no change), and oxynitrides, the interface's own dipole and the other properties are unchecked.", "properties": {"barrier for holes": {"bar": "missed, with an error in a change of 0.63 eV, where 0.5 was allowed and predicting no change gives 1.03", "least_change_taken_as_resolved": "0.65 eV"}}, "failed": {"barrier for electrons": "an error in a change of 1.63 eV, against a bar of 0.50 and 1.60 for predicting no change"}}, "known_limit": "Against 12 measured cases on GaN and SiC, ten of this method's conduction edges were within about 0.8 eV, as often high as low. MgO's was about 3 eV too low, and that of an oxide of Al and Ti 1.5 eV too high. So a change in the barrier for electrons between insulators was no better than predicting none.", "caveats": ["By our own rule, a cell is partly crystallised if its cations' strongest Bragg peak is over half a perfect crystal's. Glassy ones have 0.15 to 0.4 of it, and some lie between.", "The hybrid's gaps of these glasses can miss those of real films by about 2 eV either way. Silica's is 9.9 eV against a measured 8.9 (Afanas'ev and Stesmans, 2000), and MgO's barriers on GaN are 2.3 eV for holes and 0.1 for electrons, against a measured 1.2 and 2.8 (Supardan and colleagues, 2019)."], "against_photoemission": "This very pair wasn't compared. In the check's HfO₂ on 4H-SiC, the insulator's conduction edge over the channel's valence edge is 0.23 eV above one group's measured value, and the barrier for holes is 0.57 eV above one group's measured value. Nitrogen moves the valence edge, and this design may miss by another amount.", "percent_of_stacks_with_a_gap": 100.0, "channel_gap_ev": 3.137, "values": {"electron_barrier_ev": 0.668, "hole_barrier_ev": 1.491, "insulator_gap_ev": 5.296, "density_g_cm3": 9.211, "optical_permittivity": 4.431}, "standard_errors_of_sampling": {"electron_barrier_ev": 0.095, "hole_barrier_ev": 0.065, "insulator_gap_ev": 0.096, "density_g_cm3": 0.117, "optical_permittivity": 0.054}, "partly_crystallised_but_counted_with_the_rest": {"stacks": "0 of 10", "cells_of_the_glass": "0 of 6"}, "definitions": "The barrier for holes is the channel's valence edge less the insulator's, and that for electrons is the insulator's conduction edge less the channel's. By our own rule, the glass's valence edge passes over one filled level for every 20 anions, which in oxides usually puts it 0.2 to 0.7 eV under the highest, and with nitrogen can put it further. Its conduction edge passes over up to as many empty levels that are spread over fewer than ten atoms.", "run_times": ["r²SCAN and HSE06 on the channel's crystal in our DFT code (8 atoms): 8 s on 16 vCPUs (Intel Xeon).", "melt, quench and vibrations of the glass with PET-MAD, 6 runs (99 atoms): 1,754 to 2,446 s each on 4 vCPUs (AMD EPYC).", "r²SCAN relaxation of the glass in our DFT code, 6 runs (99 atoms): 129 to 827 s each on 16 vCPUs (AMD EPYC, Intel Xeon).", "levels of the glass in our DFT code, once with HSE06 and twice with dielectric-dependent PBE0, 6 runs (99 atoms): 423 to 873 s each on 16 vCPUs (AMD EPYC, Intel Xeon).", "melt and quench of the insulator on the channel with PET-MAD, 10 runs (275 atoms): 788 to 2,543 s each on 16 vCPUs (AMD EPYC, Intel Xeon).", "r²SCAN relaxation of the stack in our DFT code, 10 runs (371 atoms): 254 to 537 s each on 16 vCPUs (AMD EPYC, Intel Xeon)."]}